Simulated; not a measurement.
{"formula": "AgAl3As2Te2", "space_group": "P-4m2", "property": "surface energy and band edges", "of": {"face": "(1 1 4)", "termination": "AlAsTe, with AgAl at 0.18 Å beneath it as cut"}, "method": {"name": "r²SCAN+rVV10 on a slab, with HSE06 for the band edges that are marked so", "program": "dft", "known_error": "In our tests on ten faces, ionisation energies were on average 0.4 eV off in HSE06 and 0.8 in r²SCAN, and up to 1.1 and 1.7 too low (MgO), and seven faces' affinities 0.3 and 0.4 eV off on average, and up to 0.9 and 1.2; the surface energy is untested."}, "notes": ["The band edges are the crystal's own, and leave out the face's states in the gap.", "The cut breaks 4.0 Al–As (2.48 Å), 2.0 Ag–Te (2.76 Å) and 2.0 Al–Te (2.61 Å) bonds per nm², for the two new faces together.", "The slab is bare and stoichiometric. A learned potential (PET-OMat) chose its cut and starting positions, from which r²SCAN+rVV10 relaxed it, with its middle held. A reconstruction may have been missed.", "The values leave out spin–orbit coupling.", "The remaining notes are on the crystal's structure and ground state.", "r²SCAN+rVV10 puts Cu's and Ag's filled d levels too high, so such a compound's gap is typically 0.6 to 1.1 eV too narrow, and can close."], "values": {"surface_energy_J_per_m2": 0.65, "ionisation_energy_eV": 4.98, "electron_affinity_eV": 3.86, "ionisation_energy_hse06_eV": 5.24, "electron_affinity_hse06_eV": 3.7, "gap_at_face_eV": 0.8, "empty_surface_states_below_conduction_bottom_eV": 0.32, "tensile_surface_stress_averaged_over_directions_N_per_m": 0.7, "outer_atoms_move_out_from_slab_middle_A": {"As": 0.07, "Te": 0.54, "Al": -0.61}}, "structure": {"cell": {"a": 4.123, "c": 12.369}, "sites": [["Ag", "1a", 0, 0, 0], ["Al", "1d", 0, 0, 0.5], ["Al", "2f", 0.5, 0.5, 0.2775], ["As", "2g", 0, 0.5, 0.3886], ["Te", "2g", 0, 0.5, 0.8522]], "relaxed_in": "r²SCAN+rVV10", "starting_structure": "a calculated one, made by putting other elements into a structure from the Materials Project or the Crystallography Open Database and relaxing it with the learned potential PET-OMat", "slab": {"atoms": 64, "thickness_A": 17.0, "surface_cell": {"a": 5.83, "b": 17.0, "gamma": 90.0}}}, "ground_state": {"method": "r²SCAN+rVV10", "program": "dft", "energy_above_hull_meV_per_atom": 32, "magnetic_order": "none"}, "notes_on_the_results": {"notes": ["Relaxing forms new Ag–Ag bonds of 2.92 Å."]}, "run_times": {"this_property": ["The learned potential PET-OMat, first guess at the structure, which DFT may not use (8 atoms): 7 s on 4 vCPUs (Intel Xeon).", "The learned potential PET-OMat, screening and relaxations of candidate slabs, 2 runs (at most 128 atoms): 53 s (1 face) and 3.0 min (14 faces) on 16 vCPUs (Intel Xeon).", "r²SCAN+rVV10 relaxation in a fixed cell (16 atoms, 9 k-points, cell with vacuum, 6 steps): 32 s on 4 vCPUs (AMD EPYC).", "r²SCAN+rVV10 relaxation in a fixed cell, 3 runs (cell with vacuum): from 20 s (32 atoms, 9 k-points, 5 steps) to 2.2 min (64 atoms, 8 k-points, 6 steps) on 16 vCPUs (AMD EPYC), summing to 3.2 min.", "r²SCAN+rVV10 single point, 4 runs: from 9 s (16 atoms, 9 k-points, cell with vacuum) to 33 s (8 atoms, 160 k-points) on 4 vCPUs (AMD EPYC), summing to 84 s.", "r²SCAN+rVV10 single point, 4 runs (cell with vacuum): from 17 s (40 atoms, 3 k-points) to 71 s (64 atoms, 10 k-points) on 16 vCPUs (AMD EPYC), summing to 2.4 min.", "r²SCAN+rVV10 single point with band energies, 2 runs (cell with vacuum): 29 s (32 atoms, 16 k-points, bands at 17 k-points) and 2.6 min (64 atoms, 10 k-points, bands at 18 k-points) on 16 vCPUs (AMD EPYC).", "r²SCAN+rVV10 single point with band energies, 2 runs (8 atoms, bands at 1 k-point): 11 s (36 k-points) and 14 s (147 k-points) on 4 vCPUs (AMD EPYC).", "HSE06 single point with band energies (8 atoms, 147 k-points, bands at 3 k-points): 35 s on 16 vCPUs (AMD EPYC).", "HSE06 single point, 2 runs (cell with vacuum): 79 s (16 atoms, 9 k-points) and 29 min (40 atoms, 3 k-points) on 16 vCPUs (AMD EPYC).", "Together these used 12 vCPU-hours.", "These runs were for 2 cuts of its faces together."]}}